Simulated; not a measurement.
{"material": "amorphous Sn₀.₆La₀.₄O₁.₈ on 4H-SiC", "family": "amorphous insulators on GaN and silicon carbide", "design": {"channel": "4H-SiC", "host": "Sn", "guest": "La", "share": 0.4, "nitrogen": 0}, "what": "one periodic stack of amorphous Sn₀.₆La₀.₄O₁.₈ and 4H-SiC(0001), with two interfaces", "formula": "La14Sn21C120H24O75Si120", "method": "Quenched from the melt with the learned potential PET-MAD, and partly relaxed in r²SCAN with the channel's inner planes held. The barriers use this stack's line-up, HSE06 edges for the channel, and dielectric-dependent PBE0 edges for the vibrating glass. The channel is two mirrored halves, whose backs are capped with hydrogen and face each other across a gap.", "check_against_measurements": {"summary": "Barriers for holes were compared with 18 photoemission values from three groups, mostly of simple oxides on GaN. A change of insulator within one group's values was 0.63 eV off, against 1.03 eV for predicting no change, but among the metal oxides alone it was hardly better than predicting no change. Barriers for electrons failed the same check (1.6 eV off, no better than no change), and oxynitrides, the interface's own dipole and the other properties are unchecked.", "properties": {"barrier for holes": {"bar": "missed, with an error in a change of 0.63 eV, where 0.5 was allowed and predicting no change gives 1.03", "least_change_taken_as_resolved": "0.65 eV"}}, "failed": {"barrier for electrons": "an error in a change of 1.63 eV, against a bar of 0.50 and 1.60 for predicting no change"}}, "known_limit": "Against 12 measured cases on GaN and SiC, ten of this method's conduction edges were within about 0.8 eV, as often high as low. MgO's was about 3 eV too low, and that of an oxide of Al and Ti 1.5 eV too high. So a change in the barrier for electrons between insulators was no better than predicting none.", "caveats": ["By our own rule, a cell is partly crystallised if its cations' strongest Bragg peak is over half a perfect crystal's. Glassy ones have 0.15 to 0.4 of it, and some lie between.", "The hybrid's gaps of these glasses can miss those of real films by about 2 eV either way. Silica's is 9.9 eV against a measured 8.9 (Afanas'ev and Stesmans, 2000), and MgO's barriers on GaN are 2.3 eV for holes and 0.1 for electrons, against a measured 1.2 and 2.8 (Supardan and colleagues, 2019)."], "quench_ps": 13.8, "partly_crystallised": false, "strongest_bragg_peak_of_the_cations": 0.314, "barriers_ev": {"electrons": -0.771, "holes": 1.662}, "r2scan_gap_at_one_k_point_ev": 0.015, "largest_force_left_ev_angstrom": 0.057, "structure_from_learned_potential": {"lattice_angstrom": [[9.228, 5.328, 0.0], [-9.228, 5.328, 0.0], [0.0, 0.0, 46.581]], "sites_fractional": [["Si", 0.0025, 0.5061, 0.5889], ["Si", 0.1719, 0.8362, 0.5894], ["Si", 0.9969, 0.0033, 0.5905], ["Si", 0.1682, 0.3376, 0.5881], ["Si", 0.3362, 0.6692, 0.5864], ["Si", 0.3347, 0.1678, 0.5894], ["Si", 0.4976, 0.5007, 0.5886], ["Si", 0.6665, 0.8363, 0.5879], ["Si", 0.5015, 0.0039, 0.5884], ["Si", 0.6676, 0.3361, 0.5884], ["Si", 0.8293, 0.6689, 0.5899], ["Si", 0.834, 0.1706, 0.5879], ["C", 0.168, 0.6699, 0.5743], ["C", 0.3336, 0.0023, 0.5745], ["C", 0.1659, 0.168, 0.576], ["C", 0.333, 0.5004, 0.5738], ["C", 0.5016, 0.8372, 0.574], ["C", 0.4995, 0.3348, 0.5749], ["C", 0.6648, 0.6677, 0.5747], ["C", 0.8343, 0.0028, 0.5744], ["C", 0.6679, 0.1698, 0.5743], ["C", 0.8353, 0.5049, 0.5752], ["C", 0.0011, 0.8367, 0.577], ["C", 0.0023, 0.3386, 0.5748], ["Si", 0.1665, 0.6673, 0.5343], ["Si", 0.3332, 0.0004, 0.5346], ["Si", 0.1662, 0.1664, 0.5351], ["Si", 0.3332, 0.4996, 0.534], ["Si", 0.5006, 0.8344, 0.5342], ["Si", 0.4998, 0.3334, 0.5347], ["Si", 0.6663, 0.6664, 0.5346], ["Si", 0.8337, 0.0004, 0.5345], ["Si", 0.6667, 0.167, 0.5345], ["Si", 0.8338, 0.5011, 0.5349], ["Si", 0.0002, 0.8341, 0.5355], ["Si", 0.0005, 0.3345, 0.5345], ["C", 0.1667, 0.5, 0.5209], ["C", 0.3333, 0.8333, 0.5209], ["C", 0.1667, 1.0, 0.5209], ["C", 0.3333, 0.3333, 0.5209], ["C", 0.5, 0.6667, 0.5209], ["C", 0.5, 0.1667, 0.5209], ["C", 0.6667, 0.5, 0.5209], ["C", 0.8333, 0.8333, 0.5209], ["C", 0.6667, 1.0, 0.5209], ["C", 0.8333, 0.3333, 0.5209], ["C", 0.0, 0.6667, 0.5209], ["C", 0.0, 0.1667, 0.5209], ["Si", 0.1667, 0.5, 0.4802], ["Si", 0.3333, 0.8333, 0.4802], ["Si", 0.1667, 1.0, 0.4802], ["Si", 0.3333, 0.3333, 0.4802], ["Si", 0.5, 0.6667, 0.4802], ["Si", 0.5, 0.1667, 0.4802], ["Si", 0.6667, 0.5, 0.4802], ["Si", 0.8333, 0.8333, 0.4802], ["Si", 0.6667, 1.0, 0.4802], ["Si", 0.8333, 0.3333, 0.4802], ["Si", 0.0, 0.6667, 0.4802], ["Si", 0.0, 0.1667, 0.4802], ["C", 0.1667, 0.6667, 0.4667], ["C", 0.3333, 0.0, 0.4667], ["C", 0.1667, 0.1667, 0.4667], ["C", 0.3333, 0.5, 0.4667], ["C", 0.5, 0.8333, 0.4667], ["C", 0.5, 0.3333, 0.4667], ["C", 0.6667, 0.6667, 0.4667], ["C", 0.8333, 0.0, 0.4667], ["C", 0.6667, 0.1667, 0.4667], ["C", 0.8333, 0.5, 0.4667], ["C", 0.0, 0.8333, 0.4667], ["C", 0.0, 0.3333, 0.4667], ["Si", 0.1667, 0.6667, 0.4261], ["Si", 0.3333, 0.0, 0.4261], ["Si", 0.1667, 0.1667, 0.4261], ["Si", 0.3333, 0.5, 0.4261], ["Si", 0.5, 0.8333, 0.4261], ["Si", 0.5, 0.3333, 0.4261], ["Si", 0.6667, 0.6667, 0.4261], ["Si", 0.8333, 0.0, 0.4261], ["Si", 0.6667, 0.1667, 0.4261], ["Si", 0.8333, 0.5, 0.4261], ["Si", 0.0, 0.8333, 0.4261], ["Si", 0.0, 0.3333, 0.4261], ["C", 1.0, 0.5, 0.4128], ["C", 0.1667, 0.8333, 0.4128], ["C", 0.0, 0.0, 0.4128], ["C", 0.1667, 0.3333, 0.4128], ["C", 0.3333, 0.6667, 0.4128], ["C", 0.3333, 0.1667, 0.4128], ["C", 0.5, 0.5, 0.4128], ["C", 0.6667, 0.8333, 0.4128], ["C", 0.5, 1.0, 0.4128], ["C", 0.6667, 0.3333, 0.4128], ["C", 0.8333, 0.6667, 0.4128], ["C", 0.8333, 0.1667, 0.4128], ["Si", 1.0, 0.5, 0.3721], ["Si", 0.1667, 0.8333, 0.3721], ["Si", 0.0, 0.0, 0.3721], ["Si", 0.1667, 0.3333, 0.3721], ["Si", 0.3333, 0.6667, 0.3721], ["Si", 0.3333, 0.1667, 0.3721], ["Si", 0.5, 0.5, 0.3721], ["Si", 0.6667, 0.8333, 0.3721], ["Si", 0.5, 1.0, 0.3721], ["Si", 0.6667, 0.3333, 0.3721], ["Si", 0.8333, 0.6667, 0.3721], ["Si", 0.8333, 0.1667, 0.3721], ["C", 0.1667, 0.6667, 0.3586], ["C", 0.3333, 0.0, 0.3586], ["C", 0.1667, 0.1667, 0.3586], ["C", 0.3333, 0.5, 0.3586], ["C", 0.5, 0.8333, 0.3586], ["C", 0.5, 0.3333, 0.3586], ["C", 0.6667, 0.6667, 0.3586], ["C", 0.8333, 0.0, 0.3586], ["C", 0.6667, 0.1667, 0.3586], ["C", 0.8333, 0.5, 0.3586], ["C", 0.0, 0.8333, 0.3586], ["C", 0.0, 0.3333, 0.3586], ["H", 0.1667, 0.6667, 0.3356], ["H", 0.3333, 0.0, 0.3356], ["H", 0.1667, 0.1667, 0.3356], ["H", 0.3333, 0.5, 0.3356], ["H", 0.5, 0.8333, 0.3356], ["H", 0.5, 0.3333, 0.3356], ["H", 0.6667, 0.6667, 0.3356], ["H", 0.8333, 0.0, 0.3356], ["H", 0.6667, 0.1667, 0.3356], ["H", 0.8333, 0.5, 0.3356], ["H", 0.0, 0.8333, 0.3356], ["H", 0.0, 0.3333, 0.3356], ["Si", 0.0028, 0.5026, 0.9982], ["Si", 0.1669, 0.8345, 0.9993], ["Si", 0.9989, 0.0044, 0.0005], ["Si", 0.1644, 0.3346, 0.9987], ["Si", 0.3347, 0.6704, 0.9996], ["Si", 0.3338, 0.1716, 0.9974], ["Si", 0.4996, 0.5021, 0.0001], ["Si", 0.6681, 0.8348, 0.0007], ["Si", 0.5027, 0.006, 0.9995], ["Si", 0.6699, 0.3371, 0.9988], ["Si", 0.8347, 0.6701, 0.9989], ["Si", 0.829, 0.1656, 0.0005], ["C", 0.1678, 0.6684, 0.0131], ["C", 0.3334, 0.0033, 0.0122], ["C", 0.1683, 0.1706, 0.0132], ["C", 0.3325, 0.5024, 0.013], ["C", 0.5011, 0.8366, 0.0131], ["C", 0.5007, 0.3357, 0.0128], ["C", 0.6676, 0.6678, 0.0135], ["C", 0.8313, 0.0003, 0.0145], ["C", 0.6653, 0.1697, 0.0142], ["C", 0.8372, 0.5045, 0.0125], ["C", 0.0009, 0.8356, 0.0132], ["C", 0.9988, 0.335, 0.013], ["Si", 0.1666, 0.6667, 0.0536], ["Si", 0.3333, 0.001, 0.0532], ["Si", 0.1675, 0.1677, 0.0535], ["Si", 0.3328, 0.5001, 0.0536], ["Si", 0.5002, 0.8341, 0.0538], ["Si", 0.4998, 0.3332, 0.0534], ["Si", 0.6671, 0.6667, 0.0539], ["Si", 0.8329, 0.9999, 0.0543], ["Si", 0.6662, 0.1673, 0.054], ["Si", 0.8343, 0.5008, 0.0533], ["Si", 0.0002, 0.8335, 0.0536], ["Si", 0.9999, 0.3338, 0.0535], ["C", 0.1667, 0.5, 0.0675], ["C", 0.3333, 0.8333, 0.0675], ["C", 0.1667, 1.0, 0.0675], ["C", 0.3333, 0.3333, 0.0675], ["C", 0.5, 0.6667, 0.0675], ["C", 0.5, 0.1667, 0.0675], ["C", 0.6667, 0.5, 0.0675], ["C", 0.8333, 0.8333, 0.0675], ["C", 0.6667, 1.0, 0.0675], ["C", 0.8333, 0.3333, 0.0675], ["C", 0.0, 0.6667, 0.0675], ["C", 0.0, 0.1667, 0.0675], ["Si", 0.1667, 0.5, 0.1081], ["Si", 0.3333, 0.8333, 0.1081], ["Si", 0.1667, 1.0, 0.1081], ["Si", 0.3333, 0.3333, 0.1081], ["Si", 0.5, 0.6667, 0.1081], ["Si", 0.5, 0.1667, 0.1081], ["Si", 0.6667, 0.5, 0.1081], ["Si", 0.8333, 0.8333, 0.1081], ["Si", 0.6667, 1.0, 0.1081], ["Si", 0.8333, 0.3333, 0.1081], ["Si", 0.0, 0.6667, 0.1081], ["Si", 0.0, 0.1667, 0.1081], ["C", 0.1667, 0.6667, 0.1216], ["C", 0.3333, 0.0, 0.1216], ["C", 0.1667, 0.1667, 0.1216], ["C", 0.3333, 0.5, 0.1216], ["C", 0.5, 0.8333, 0.1216], ["C", 0.5, 0.3333, 0.1216], ["C", 0.6667, 0.6667, 0.1216], ["C", 0.8333, 0.0, 0.1216], ["C", 0.6667, 0.1667, 0.1216], ["C", 0.8333, 0.5, 0.1216], ["C", 0.0, 0.8333, 0.1216], ["C", 0.0, 0.3333, 0.1216], ["Si", 0.1667, 0.6667, 0.1622], ["Si", 0.3333, 0.0, 0.1622], ["Si", 0.1667, 0.1667, 0.1622], ["Si", 0.3333, 0.5, 0.1622], ["Si", 0.5, 0.8333, 0.1622], ["Si", 0.5, 0.3333, 0.1622], ["Si", 0.6667, 0.6667, 0.1622], ["Si", 0.8333, 0.0, 0.1622], ["Si", 0.6667, 0.1667, 0.1622], ["Si", 0.8333, 0.5, 0.1622], ["Si", 0.0, 0.8333, 0.1622], ["Si", 0.0, 0.3333, 0.1622], ["C", 1.0, 0.5, 0.1756], ["C", 0.1667, 0.8333, 0.1756], ["C", 0.0, 0.0, 0.1756], ["C", 0.1667, 0.3333, 0.1756], ["C", 0.3333, 0.6667, 0.1756], ["C", 0.3333, 0.1667, 0.1756], ["C", 0.5, 0.5, 0.1756], ["C", 0.6667, 0.8333, 0.1756], ["C", 0.5, 1.0, 0.1756], ["C", 0.6667, 0.3333, 0.1756], ["C", 0.8333, 0.6667, 0.1756], ["C", 0.8333, 0.1667, 0.1756], ["Si", 1.0, 0.5, 0.2162], ["Si", 0.1667, 0.8333, 0.2162], ["Si", 0.0, 0.0, 0.2162], ["Si", 0.1667, 0.3333, 0.2162], ["Si", 0.3333, 0.6667, 0.2162], ["Si", 0.3333, 0.1667, 0.2162], ["Si", 0.5, 0.5, 0.2162], ["Si", 0.6667, 0.8333, 0.2162], ["Si", 0.5, 1.0, 0.2162], ["Si", 0.6667, 0.3333, 0.2162], ["Si", 0.8333, 0.6667, 0.2162], ["Si", 0.8333, 0.1667, 0.2162], ["C", 0.1667, 0.6667, 0.2298], ["C", 0.3333, 0.0, 0.2298], ["C", 0.1667, 0.1667, 0.2298], ["C", 0.3333, 0.5, 0.2298], ["C", 0.5, 0.8333, 0.2298], ["C", 0.5, 0.3333, 0.2298], ["C", 0.6667, 0.6667, 0.2298], ["C", 0.8333, 0.0, 0.2298], ["C", 0.6667, 0.1667, 0.2298], ["C", 0.8333, 0.5, 0.2298], ["C", 0.0, 0.8333, 0.2298], ["C", 0.0, 0.3333, 0.2298], ["H", 0.1667, 0.6667, 0.2527], ["H", 0.3333, 0.0, 0.2527], ["H", 0.1667, 0.1667, 0.2527], ["H", 0.3333, 0.5, 0.2527], ["H", 0.5, 0.8333, 0.2527], ["H", 0.5, 0.3333, 0.2527], ["H", 0.6667, 0.6667, 0.2527], ["H", 0.8333, 0.0, 0.2527], ["H", 0.6667, 0.1667, 0.2527], ["H", 0.8333, 0.5, 0.2527], ["H", 0.0, 0.8333, 0.2527], ["H", 0.0, 0.3333, 0.2527], ["O", 0.6782, 0.3396, 0.9646], ["O", 0.3489, 0.8352, 0.9171], ["O", 0.2838, 0.1123, 0.9031], ["La", 0.759, 0.861, 0.8117], ["Sn", 0.5133, 0.2859, 0.7063], ["Sn", 0.7741, 0.8209, 0.6537], ["O", 0.5366, 0.1333, 0.8784], ["O", 0.6146, 0.9943, 0.7197], ["La", 0.3193, 0.9439, 0.8757], ["La", 0.4931, 0.5759, 0.7559], ["Sn", 0.057, 0.8181, 0.6943], ["O", 0.7556, 0.0871, 0.7975], ["O", 0.1624, 0.3395, 0.964], ["O", 0.8389, 0.9951, 0.8576], ["O", 0.4863, 0.4993, 0.6231], ["O", 0.6253, 0.4677, 0.7313], ["O", 0.0225, 0.3148, 0.8588], ["O", 0.0137, 0.524, 0.6242], ["O", 0.3174, 0.3962, 0.8735], ["Sn", 0.3725, 0.0316, 0.6505], ["Sn", 0.4839, 0.4953, 0.8451], ["O", 0.8022, 0.3439, 0.8992], ["O", 0.6757, 0.3449, 0.6225], ["La", 0.8217, 0.5667, 0.8849], ["La", 0.555, 0.2189, 0.9253], ["La", 0.8008, 0.4745, 0.6583], ["O", 0.501, 0.0087, 0.6226], ["O", 0.6573, 0.8203, 0.9649], ["O", 0.8578, 0.6396, 0.8359], ["O", 0.8137, 0.1531, 0.9666], ["O", 0.3323, 0.5502, 0.8306], ["O", 0.8354, 0.6048, 0.7784], ["Sn", 0.9051, 0.8024, 0.7527], ["Sn", 0.5205, 0.8596, 0.9396], ["La", 0.7449, 0.1804, 0.8597], ["O", 0.2664, 0.3854, 0.7339], ["O", 0.5964, 0.7311, 0.6793], ["O", 0.7305, 0.3023, 0.7157], ["Sn", 0.2028, 0.6663, 0.648], ["La", 0.0662, 0.9387, 0.9303], ["O", 0.3396, 0.6868, 0.9639], ["O", 0.9907, 0.0096, 0.9665], ["O", 0.1609, 0.8243, 0.9641], ["O", 0.1939, 0.8346, 0.6246], ["O", 0.9792, 0.2041, 0.726], ["Sn", 0.9902, 0.1886, 0.6494], ["O", 0.3498, 0.901, 0.8053], ["O", 0.6021, 0.4709, 0.9138], ["O", 0.8112, 0.7862, 0.9077], ["Sn", 0.8001, 0.1534, 0.7031], ["O", 0.0187, 0.5085, 0.9627], ["O", 0.4961, 0.4135, 0.6775], ["O", 0.6435, 0.2978, 0.7791], ["O", 0.5291, 0.7012, 0.9148], ["Sn", 0.7143, 0.4587, 0.8124], ["O", 0.8412, 0.3731, 0.823], ["Sn", 0.3997, 0.7644, 0.8251], ["O", 0.2689, 0.5465, 0.6729], ["O", 0.6391, 0.6936, 0.8548], ["O", 0.3594, 0.8455, 0.6712], ["O", 0.336, 0.1792, 0.9624], ["Sn", 0.168, 0.6712, 0.9364], ["O", 0.0303, 0.9591, 0.7226], ["O", 0.0632, 0.6385, 0.6795], ["La", 0.0765, 0.78, 0.8146], ["O", 0.816, 0.6718, 0.6247], ["O", 0.3327, 0.1615, 0.6242], ["O", 0.2087, 0.6864, 0.8501], ["Sn", 0.6634, 0.6493, 0.939], ["Sn", 0.1592, 0.1797, 0.7186], ["O", 0.9585, 0.4249, 0.7591], ["O", 0.8599, 0.7318, 0.678], ["O", 0.8389, 0.0226, 0.6741], ["O", 0.1304, 0.9452, 0.8484], ["La", 0.5563, 0.0277, 0.7731], ["O", 0.5375, 0.1694, 0.6756], ["O", 0.6781, 0.9996, 0.9109], ["O", 0.9783, 0.6894, 0.7303], ["O", 0.5585, 0.5217, 0.8033], ["O", 0.6644, 0.8413, 0.6223], ["O", 0.526, 0.7877, 0.7915], ["O", 0.5926, 0.3883, 0.8491], ["O", 0.1681, 0.2466, 0.6761], ["Sn", 0.9545, 0.3025, 0.7967], ["O", 0.1685, 0.3378, 0.624], ["O", 0.4976, 0.5098, 0.9649], ["O", 0.8314, 0.6794, 0.9636], ["O", 0.335, 0.1611, 0.7279], ["La", 0.9435, 0.277, 0.9301], ["O", 0.9805, 0.0082, 0.626], ["Sn", 0.1921, 0.5012, 0.8674], ["Sn", 0.6802, 0.848, 0.8845], ["La", 0.1026, 0.1363, 0.8648], ["O", 0.1733, 0.5117, 0.9103], ["O", 0.2035, 0.9923, 0.6756], ["La", 0.313, 0.344, 0.9278], ["O", 0.0518, 0.715, 0.9081], ["O", 0.8445, 0.1828, 0.6222], ["O", 0.7166, 0.7856, 0.7552], ["O", 0.3384, 0.6597, 0.6207], ["O", 0.5389, 0.8862, 0.8552], ["O", 0.3708, 0.6899, 0.7297], ["O", 0.0658, 0.1671, 0.9105], ["La", 0.125, 0.4815, 0.718], ["Sn", 0.486, 0.8082, 0.697], ["O", 0.9831, 0.9077, 0.7892], ["Sn", 0.7858, 0.4436, 0.7497], ["Sn", 0.3463, 0.4259, 0.6553], ["O", 0.5091, 0.0091, 0.9642], ["O", 0.9284, 0.3131, 0.6753]]}, "structure_after_r2scan": {"lattice_angstrom": [[9.228, 5.328, 0.0], [-9.228, 5.328, 0.0], [0.0, 0.0, 46.581]], "sites_fractional": [["Si", 0.0018, 0.5023, 0.5888], ["Si", 0.1708, 0.8327, 0.5895], ["Si", 0.9975, 0.0004, 0.5903], ["Si", 0.1676, 0.3342, 0.5882], ["Si", 0.3364, 0.6666, 0.5866], ["Si", 0.3341, 0.1653, 0.5899], ["Si", 0.4975, 0.4983, 0.589], ["Si", 0.6667, 0.8343, 0.5882], ["Si", 0.5013, 0.001, 0.5886], ["Si", 0.6667, 0.3332, 0.5884], ["Si", 0.8292, 0.6663, 0.59], ["Si", 0.8336, 0.1676, 0.5882], ["C", 0.1671, 0.6665, 0.5745], ["C", 0.3324, 0.9992, 0.5749], ["C", 0.1656, 0.1653, 0.576], ["C", 0.3323, 0.4974, 0.5741], ["C", 0.5009, 0.8343, 0.5742], ["C", 0.4983, 0.3317, 0.5752], ["C", 0.664, 0.6648, 0.575], ["C", 0.8334, 0.9998, 0.5745], ["C", 0.6667, 0.1663, 0.5746], ["C", 0.834, 0.5015, 0.5754], ["C", 0.0002, 0.833, 0.5771], ["C", 0.0011, 0.3349, 0.575], ["Si", 0.1668, 0.6671, 0.5344], ["Si", 0.3334, 0.0003, 0.5347], ["Si", 0.1667, 0.1664, 0.535], ["Si", 0.3334, 0.4994, 0.5341], ["Si", 0.5009, 0.8343, 0.5343], ["Si", 0.4998, 0.3332, 0.5348], ["Si", 0.6664, 0.6664, 0.5347], ["Si", 0.8338, 0.0003, 0.5345], ["Si", 0.6669, 0.1668, 0.5345], ["Si", 0.8339, 0.501, 0.5348], ["Si", 0.0004, 0.8338, 0.5354], ["Si", 0.0008, 0.3342, 0.5345], ["C", 0.1667, 0.5, 0.5209], ["C", 0.3333, 0.8333, 0.5209], ["C", 0.1667, 1.0, 0.5209], ["C", 0.3333, 0.3333, 0.5209], ["C", 0.5, 0.6667, 0.5209], ["C", 0.5, 0.1667, 0.5209], ["C", 0.6667, 0.5, 0.5209], ["C", 0.8333, 0.8333, 0.5209], ["C", 0.6667, 1.0, 0.5209], ["C", 0.8333, 0.3333, 0.5209], ["C", 0.0, 0.6667, 0.5209], ["C", 0.0, 0.1667, 0.5209], ["Si", 0.1667, 0.5, 0.4802], ["Si", 0.3333, 0.8333, 0.4802], ["Si", 0.1667, 1.0, 0.4802], ["Si", 0.3333, 0.3333, 0.4802], ["Si", 0.5, 0.6667, 0.4802], ["Si", 0.5, 0.1667, 0.4802], ["Si", 0.6667, 0.5, 0.4802], ["Si", 0.8333, 0.8333, 0.4802], ["Si", 0.6667, 1.0, 0.4802], ["Si", 0.8333, 0.3333, 0.4802], ["Si", 0.0, 0.6667, 0.4802], ["Si", 0.0, 0.1667, 0.4802], ["C", 0.1667, 0.6667, 0.4667], ["C", 0.3333, 0.0, 0.4667], ["C", 0.1667, 0.1667, 0.4667], ["C", 0.3333, 0.5, 0.4667], ["C", 0.5, 0.8333, 0.4667], ["C", 0.5, 0.3333, 0.4667], ["C", 0.6667, 0.6667, 0.4667], ["C", 0.8333, 0.0, 0.4667], ["C", 0.6667, 0.1667, 0.4667], ["C", 0.8333, 0.5, 0.4667], ["C", 0.0, 0.8333, 0.4667], ["C", 0.0, 0.3333, 0.4667], ["Si", 0.1667, 0.6667, 0.4261], ["Si", 0.3333, 0.0, 0.4261], ["Si", 0.1667, 0.1667, 0.4261], ["Si", 0.3333, 0.5, 0.4261], ["Si", 0.5, 0.8333, 0.4261], ["Si", 0.5, 0.3333, 0.4261], ["Si", 0.6667, 0.6667, 0.4261], ["Si", 0.8333, 0.0, 0.4261], ["Si", 0.6667, 0.1667, 0.4261], ["Si", 0.8333, 0.5, 0.4261], ["Si", 0.0, 0.8333, 0.4261], ["Si", 0.0, 0.3333, 0.4261], ["C", 1.0, 0.5, 0.4128], ["C", 0.1667, 0.8333, 0.4128], ["C", 0.0, 0.0, 0.4128], ["C", 0.1667, 0.3333, 0.4128], ["C", 0.3333, 0.6667, 0.4128], ["C", 0.3333, 0.1667, 0.4128], ["C", 0.5, 0.5, 0.4128], ["C", 0.6667, 0.8333, 0.4128], ["C", 0.5, 1.0, 0.4128], ["C", 0.6667, 0.3333, 0.4128], ["C", 0.8333, 0.6667, 0.4128], ["C", 0.8333, 0.1667, 0.4128], ["Si", 1.0, 0.5, 0.3721], ["Si", 0.1667, 0.8333, 0.3721], ["Si", 0.0, 0.0, 0.3721], ["Si", 0.1667, 0.3333, 0.3721], ["Si", 0.3333, 0.6667, 0.3721], ["Si", 0.3333, 0.1667, 0.3721], ["Si", 0.5, 0.5, 0.3721], ["Si", 0.6667, 0.8333, 0.3721], ["Si", 0.5, 1.0, 0.3721], ["Si", 0.6667, 0.3333, 0.3721], ["Si", 0.8333, 0.6667, 0.3721], ["Si", 0.8333, 0.1667, 0.3721], ["C", 0.1667, 0.6667, 0.3586], ["C", 0.3333, 0.0, 0.3586], ["C", 0.1667, 0.1667, 0.3586], ["C", 0.3333, 0.5, 0.3586], ["C", 0.5, 0.8333, 0.3586], ["C", 0.5, 0.3333, 0.3586], ["C", 0.6667, 0.6667, 0.3586], ["C", 0.8333, 0.0, 0.3586], ["C", 0.6667, 0.1667, 0.3586], ["C", 0.8333, 0.5, 0.3586], ["C", 0.0, 0.8333, 0.3586], ["C", 0.0, 0.3333, 0.3586], ["H", 0.1667, 0.6667, 0.3356], ["H", 0.3333, 0.0, 0.3356], ["H", 0.1667, 0.1667, 0.3356], ["H", 0.3333, 0.5, 0.3356], ["H", 0.5, 0.8333, 0.3356], ["H", 0.5, 0.3333, 0.3356], ["H", 0.6667, 0.6667, 0.3356], ["H", 0.8333, 0.0, 0.3356], ["H", 0.6667, 0.1667, 0.3356], ["H", 0.8333, 0.5, 0.3356], ["H", 0.0, 0.8333, 0.3356], ["H", 0.0, 0.3333, 0.3356], ["Si", 0.0028, 0.5003, 0.9982], ["Si", 0.1667, 0.8318, 0.9991], ["Si", 0.9994, 0.0027, 0.0003], ["Si", 0.165, 0.3328, 0.9987], ["Si", 0.3346, 0.6682, 0.9997], ["Si", 0.3345, 0.1692, 0.9976], ["Si", 0.4994, 0.4998, 0.0002], ["Si", 0.6677, 0.832, 0.0005], ["Si", 0.5026, 0.0026, 0.9993], ["Si", 0.6695, 0.335, 0.9989], ["Si", 0.8342, 0.668, 0.999], ["Si", 0.8295, 0.1644, 0.0004], ["C", 0.1668, 0.6654, 0.0132], ["C", 0.3327, 0.0001, 0.0122], ["C", 0.1675, 0.1677, 0.0134], ["C", 0.3316, 0.4996, 0.0131], ["C", 0.5006, 0.8339, 0.0133], ["C", 0.4994, 0.3328, 0.0132], ["C", 0.6666, 0.6651, 0.0137], ["C", 0.8306, 0.9977, 0.0144], ["C", 0.664, 0.1665, 0.0143], ["C", 0.8361, 0.5014, 0.0126], ["C", 0.0002, 0.8328, 0.0132], ["C", 0.9979, 0.3321, 0.0131], ["Si", 0.1667, 0.6665, 0.0536], ["Si", 0.3337, 0.0008, 0.0531], ["Si", 0.1678, 0.1676, 0.0535], ["Si", 0.3331, 0.5001, 0.0536], ["Si", 0.5005, 0.834, 0.0538], ["Si", 0.5002, 0.3332, 0.0535], ["Si", 0.6673, 0.6667, 0.0539], ["Si", 0.8331, 0.9999, 0.0542], ["Si", 0.6664, 0.1671, 0.054], ["Si", 0.8346, 0.5007, 0.0533], ["Si", 0.0004, 0.8335, 0.0536], ["Si", 0.0002, 0.3338, 0.0535], ["C", 0.1667, 0.5, 0.0675], ["C", 0.3333, 0.8333, 0.0675], ["C", 0.1667, 1.0, 0.0675], ["C", 0.3333, 0.3333, 0.0675], ["C", 0.5, 0.6667, 0.0675], ["C", 0.5, 0.1667, 0.0675], ["C", 0.6667, 0.5, 0.0675], ["C", 0.8333, 0.8333, 0.0675], ["C", 0.6667, 1.0, 0.0675], ["C", 0.8333, 0.3333, 0.0675], ["C", 0.0, 0.6667, 0.0675], ["C", 0.0, 0.1667, 0.0675], ["Si", 0.1667, 0.5, 0.1081], ["Si", 0.3333, 0.8333, 0.1081], ["Si", 0.1667, 1.0, 0.1081], ["Si", 0.3333, 0.3333, 0.1081], ["Si", 0.5, 0.6667, 0.1081], ["Si", 0.5, 0.1667, 0.1081], ["Si", 0.6667, 0.5, 0.1081], ["Si", 0.8333, 0.8333, 0.1081], ["Si", 0.6667, 1.0, 0.1081], ["Si", 0.8333, 0.3333, 0.1081], ["Si", 0.0, 0.6667, 0.1081], ["Si", 0.0, 0.1667, 0.1081], ["C", 0.1667, 0.6667, 0.1216], ["C", 0.3333, 0.0, 0.1216], ["C", 0.1667, 0.1667, 0.1216], ["C", 0.3333, 0.5, 0.1216], ["C", 0.5, 0.8333, 0.1216], ["C", 0.5, 0.3333, 0.1216], ["C", 0.6667, 0.6667, 0.1216], ["C", 0.8333, 0.0, 0.1216], ["C", 0.6667, 0.1667, 0.1216], ["C", 0.8333, 0.5, 0.1216], ["C", 0.0, 0.8333, 0.1216], ["C", 0.0, 0.3333, 0.1216], ["Si", 0.1667, 0.6667, 0.1622], ["Si", 0.3333, 0.0, 0.1622], ["Si", 0.1667, 0.1667, 0.1622], ["Si", 0.3333, 0.5, 0.1622], ["Si", 0.5, 0.8333, 0.1622], ["Si", 0.5, 0.3333, 0.1622], ["Si", 0.6667, 0.6667, 0.1622], ["Si", 0.8333, 0.0, 0.1622], ["Si", 0.6667, 0.1667, 0.1622], ["Si", 0.8333, 0.5, 0.1622], ["Si", 0.0, 0.8333, 0.1622], ["Si", 0.0, 0.3333, 0.1622], ["C", 1.0, 0.5, 0.1756], ["C", 0.1667, 0.8333, 0.1756], ["C", 0.0, 0.0, 0.1756], ["C", 0.1667, 0.3333, 0.1756], ["C", 0.3333, 0.6667, 0.1756], ["C", 0.3333, 0.1667, 0.1756], ["C", 0.5, 0.5, 0.1756], ["C", 0.6667, 0.8333, 0.1756], ["C", 0.5, 1.0, 0.1756], ["C", 0.6667, 0.3333, 0.1756], ["C", 0.8333, 0.6667, 0.1756], ["C", 0.8333, 0.1667, 0.1756], ["Si", 1.0, 0.5, 0.2162], ["Si", 0.1667, 0.8333, 0.2162], ["Si", 0.0, 0.0, 0.2162], ["Si", 0.1667, 0.3333, 0.2162], ["Si", 0.3333, 0.6667, 0.2162], ["Si", 0.3333, 0.1667, 0.2162], ["Si", 0.5, 0.5, 0.2162], ["Si", 0.6667, 0.8333, 0.2162], ["Si", 0.5, 1.0, 0.2162], ["Si", 0.6667, 0.3333, 0.2162], ["Si", 0.8333, 0.6667, 0.2162], ["Si", 0.8333, 0.1667, 0.2162], ["C", 0.1667, 0.6667, 0.2298], ["C", 0.3333, 0.0, 0.2298], ["C", 0.1667, 0.1667, 0.2298], ["C", 0.3333, 0.5, 0.2298], ["C", 0.5, 0.8333, 0.2298], ["C", 0.5, 0.3333, 0.2298], ["C", 0.6667, 0.6667, 0.2298], ["C", 0.8333, 0.0, 0.2298], ["C", 0.6667, 0.1667, 0.2298], ["C", 0.8333, 0.5, 0.2298], ["C", 0.0, 0.8333, 0.2298], ["C", 0.0, 0.3333, 0.2298], ["H", 0.1667, 0.6667, 0.2527], ["H", 0.3333, 0.0, 0.2527], ["H", 0.1667, 0.1667, 0.2527], ["H", 0.3333, 0.5, 0.2527], ["H", 0.5, 0.8333, 0.2527], ["H", 0.5, 0.3333, 0.2527], ["H", 0.6667, 0.6667, 0.2527], ["H", 0.8333, 0.0, 0.2527], ["H", 0.6667, 0.1667, 0.2527], ["H", 0.8333, 0.5, 0.2527], ["H", 0.0, 0.8333, 0.2527], ["H", 0.0, 0.3333, 0.2527], ["O", 0.6724, 0.3343, 0.9649], ["O", 0.3485, 0.8248, 0.9173], ["O", 0.2766, 0.0892, 0.903], ["La", 0.7548, 0.8367, 0.8112], ["Sn", 0.5013, 0.262, 0.7065], ["Sn", 0.7699, 0.802, 0.6532], ["O", 0.5336, 0.1133, 0.8788], ["O", 0.605, 0.9624, 0.7185], ["La", 0.3147, 0.9252, 0.875], ["La", 0.4821, 0.5492, 0.756], ["Sn", 0.0538, 0.8005, 0.6944], ["O", 0.751, 0.0639, 0.7972], ["O", 0.1617, 0.3345, 0.9641], ["O", 0.8344, 0.9745, 0.8572], ["O", 0.4862, 0.4937, 0.6237], ["O", 0.6156, 0.4376, 0.7325], ["O", 0.0168, 0.296, 0.8611], ["O", 0.0107, 0.515, 0.6243], ["O", 0.3162, 0.3774, 0.8738], ["Sn", 0.3635, 0.0178, 0.65], ["Sn", 0.4816, 0.473, 0.8449], ["O", 0.7973, 0.329, 0.8996], ["O", 0.6704, 0.3363, 0.6227], ["La", 0.8199, 0.5524, 0.8849], ["La", 0.5545, 0.2045, 0.9251], ["La", 0.8002, 0.4579, 0.6583], ["O", 0.498, 0.0012, 0.623], ["O", 0.6557, 0.8135, 0.965], ["O", 0.8553, 0.6197, 0.8355], ["O", 0.8116, 0.1509, 0.9665], ["O", 0.3294, 0.5287, 0.831], ["O", 0.832, 0.576, 0.7779], ["Sn", 0.8963, 0.7736, 0.7518], ["Sn", 0.5217, 0.8518, 0.9392], ["La", 0.7408, 0.1616, 0.8596], ["O", 0.2512, 0.3598, 0.7354], ["O", 0.592, 0.7092, 0.6782], ["O", 0.7169, 0.2672, 0.7168], ["Sn", 0.199, 0.6549, 0.6476], ["La", 0.0596, 0.9233, 0.9303], ["O", 0.3391, 0.6816, 0.9642], ["O", 0.9911, 0.0049, 0.9664], ["O", 0.1596, 0.8169, 0.9641], ["O", 0.191, 0.8276, 0.625], ["O", 0.966, 0.1755, 0.7265], ["Sn", 0.9858, 0.1733, 0.649], ["O", 0.3463, 0.8785, 0.8055], ["O", 0.5994, 0.4573, 0.9143], ["O", 0.808, 0.7715, 0.9077], ["Sn", 0.7903, 0.1249, 0.7026], ["O", 0.0177, 0.502, 0.9628], ["O", 0.4824, 0.3955, 0.6797], ["O", 0.6373, 0.2694, 0.7803], ["O", 0.5266, 0.6895, 0.9152], ["Sn", 0.7133, 0.4369, 0.8123], ["O", 0.8426, 0.3527, 0.8224], ["Sn", 0.3957, 0.7422, 0.8254], ["O", 0.2729, 0.5386, 0.6728], ["O", 0.6336, 0.671, 0.8553], ["O", 0.3516, 0.8307, 0.6717], ["O", 0.336, 0.1746, 0.9628], ["Sn", 0.1686, 0.6608, 0.9365], ["O", 0.0235, 0.9368, 0.7232], ["O", 0.0594, 0.6215, 0.6794], ["La", 0.0741, 0.7602, 0.8137], ["O", 0.8148, 0.6645, 0.6251], ["O", 0.33, 0.1573, 0.6249], ["O", 0.205, 0.6658, 0.8504], ["Sn", 0.6607, 0.6369, 0.9388], ["Sn", 0.1484, 0.1567, 0.7185], ["O", 0.9515, 0.397, 0.7591], ["O", 0.8558, 0.7157, 0.6788], ["O", 0.8379, 0.0035, 0.6737], ["O", 0.1248, 0.9256, 0.8476], ["La", 0.55, 0.0014, 0.7722], ["O", 0.5278, 0.1518, 0.6756], ["O", 0.682, 0.987, 0.9108], ["O", 0.9815, 0.6712, 0.7303], ["O", 0.5548, 0.497, 0.8034], ["O", 0.6652, 0.8365, 0.6227], ["O", 0.5201, 0.7628, 0.7918], ["O", 0.5934, 0.3692, 0.8494], ["O", 0.1611, 0.234, 0.6767], ["Sn", 0.9483, 0.2751, 0.7956], ["O", 0.166, 0.3307, 0.6245], ["O", 0.4955, 0.5036, 0.9652], ["O", 0.8296, 0.6746, 0.9639], ["O", 0.3249, 0.1413, 0.7288], ["La", 0.9447, 0.2657, 0.9292], ["O", 0.9831, 0.002, 0.6258], ["Sn", 0.1902, 0.4821, 0.8677], ["Sn", 0.6752, 0.83, 0.884], ["La", 0.098, 0.1167, 0.8648], ["O", 0.1753, 0.4995, 0.9106], ["O", 0.1984, 0.9788, 0.6765], ["La", 0.3114, 0.3316, 0.928], ["O", 0.0495, 0.7004, 0.9084], ["O", 0.8419, 0.1759, 0.6226], ["O", 0.7084, 0.7564, 0.7557], ["O", 0.3388, 0.6562, 0.6209], ["O", 0.5324, 0.8641, 0.8559], ["O", 0.3643, 0.665, 0.7294], ["O", 0.0653, 0.1519, 0.9109], ["La", 0.1158, 0.4568, 0.7171], ["Sn", 0.4724, 0.7765, 0.6954], ["O", 0.9746, 0.8799, 0.7883], ["Sn", 0.7745, 0.4094, 0.7501], ["Sn", 0.3418, 0.4094, 0.655], ["O", 0.5083, 0.0013, 0.964], ["O", 0.9213, 0.2928, 0.6762]]}, "definitions": "The barrier for holes is the channel's valence edge less the insulator's, and that for electrons is the insulator's conduction edge less the channel's. By our own rule, the glass's valence edge passes over one filled level for every 20 anions, which in oxides usually puts it 0.2 to 0.7 eV under the highest, and with nitrogen can put it further. Its conduction edge passes over up to as many empty levels that are spread over fewer than ten atoms.", "run_times": ["r²SCAN and HSE06 on the channel's crystal (8 atoms): 8 s on 16 vCPUs (Intel Xeon).", "melt, quench and vibrations of the glass with PET-MAD, 6 runs (98 atoms): 1,470 to 5,160 s each on 4 vCPUs (AMD EPYC).", "r²SCAN relaxation of the glass in the DFT code, 6 runs (98 atoms): 181 to 805 s each on 16 vCPUs (AMD EPYC, Intel Xeon).", "levels of the glass in the DFT code, once with HSE06 and twice with dielectric-dependent PBE0, 6 runs (98 atoms): 335 to 535 s each on 16 vCPUs (AMD EPYC, Intel Xeon).", "melt and quench of the insulator on the channel with PET-MAD, 10 runs (278 atoms): 742 to 1,832 s each on 16 vCPUs (AMD EPYC, Intel Xeon).", "r²SCAN relaxation of the stack in the DFT code, 10 runs (374 atoms): 256 to 537 s each on 16 vCPUs (Intel Xeon)."]}